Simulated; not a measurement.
{"formula": "Mg2AgSn", "space_group": "P4/mmm", "property": "surface energy and work function", "of": {"face": "(1 0 0)", "terminations": ["2 Mg, with AgSn at 1.66 Å beneath it as cut", "AgSn, with 2 Mg at 1.66 Å beneath it as cut"]}, "method": {"name": "r²SCAN on a slab", "program": "dft", "known_error": "In our r²SCAN tests, work functions were 0.2 eV too low on average and up to 0.7 (37 faces of 16 crystals), and five elements' mean surface energies within 21% of measurement; compounds' are untested."}, "notes": ["The surface stress is rough: in our test on one face of a metal, it went from 0.8 to 1.9 N/m with the mesh and the thickness.", "The slab's two sides differ, so its energy and stress are their means, and any pair of numbers is in the order of the terminations.", "The slab is bare and stoichiometric. A learned potential (PET-OMat) chose its cut and starting positions, from which r²SCAN relaxed it, with its middle held. A reconstruction may have been missed, and no other thickness was tried.", "The values leave out spin–orbit coupling."], "caution": "Some of these results are doubtful; see the notes after them.", "structure": {"cell": {"a": 3.314, "c": 7.595}, "sites": [["Mg", "2g", 0, 0, 0.2158], ["Ag", "1c", 0.5, 0.5, 0], ["Sn", "1d", 0.5, 0.5, 0.5]], "relaxed_in": "r²SCAN", "starting_structure": "a calculated one from the Alexandria database", "slab": {"atoms": 20, "thickness_A": 16.6, "surface_cell": {"a": 3.31, "b": 7.59, "gamma": 90.0}}}, "values": {"mean_surface_energy_J_per_m2": 0.82, "work_function_eV": [3.46, 4.11], "mean_tensile_surface_stress_averaged_over_directions_N_per_m": 0.8, "outer_atoms_move_out_from_slab_middle_A": [{"Mg": -0.07}, {"Ag": -0.06, "Sn": -0.08}]}, "ground_state": {"method": "r²SCAN", "program": "dft", "energy_above_hull_meV_per_atom": 91, "magnetic_order": "none"}, "notes_on_the_results": {"notes": ["The crystal itself has a stress across the face that comes to 0.5 N/m, so the surface stress may be off by about as much.", "The cut breaks 15.9 Mg–Ag (2.86 Å), 15.9 Mg–Sn (3.19 Å), 7.9 Mg–Mg (3.31 Å), 4.0 Ag–Ag (3.31 Å) and 4.0 Sn–Sn (3.31 Å) bonds per nm², for the two new faces together.", "Another cut of this face gives 0.79 J/m².", "The remaining notes are on the crystal's structure and ground state.", "Learned potentials relaxed some other structures of this formula and put them higher, and DFT didn't calculate them, so one may still be lower."]}, "run_times": {"this_property": ["The learned potential PET-OMat, first guess at the structure, which DFT may not use (4 atoms): 6 s on 4 vCPUs (AMD EPYC).", "The learned potential PET-OMat, screening and relaxations of candidate slabs, 3 runs (at most 112 atoms): from 21 s (1 face) to 3.0 min (14 faces) on 16 vCPUs, summing to 4.1 min.", "r²SCAN relaxation in a fixed cell, 4 runs (cell with vacuum): from 21 s (16 atoms, 66 k-points, 5 steps) to 92 s (28 atoms, 44 k-points, 8 steps) on 16 vCPUs, summing to 2.8 min.", "r²SCAN relaxation in a fixed cell (8 atoms, 121 k-points, cell with vacuum, 4 steps): 18 s on 4 vCPUs (Intel Xeon).", "r²SCAN single point, 5 runs: from 19 s (8 atoms, 1,377 k-points) to 65 s (28 atoms, 102 k-points, cell with vacuum) on 16 vCPUs (Intel Xeon), summing to 3.1 min.", "r²SCAN single point, 4 runs: from 16 s (4 atoms, 2,601 k-points) to 40 s (4 atoms, 2,652 k-points) on 4 vCPUs (Intel Xeon), summing to 1.9 min.", "Together these used 2.8 vCPU-hours.", "These runs were for 5 cuts of its faces together."]}}